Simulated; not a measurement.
{"material": "P4₂/nmc HfO₂(001), distorted by relaxation, on Pnma NiSi(001)", "what": "A dielectric film's permittivity, and the inverse capacitance of its ideal interface, calculated in r²SCAN+rVV10", "check_against_measurements": "The interface capacitance from this method failed its check against measurements, so it is only an ideal, abrupt interface's and shouldn't be taken for a real device's. On six measured capacitors it did worse than guessing, being about 60 m²/F too low for two of amorphous Al₂O₃, for which sapphire stood in, and from 7 too low to 9 too high for the others. The permittivities were far better than guessing, but also missed the bars that were set beforehand: the static one through a few crystals with soft modes, and the electronic one narrowly.", "cell": {"method": "Both lattices are from r²SCAN+rVV10 in VASP, and the electrode is strained to fit the film. This is the pair's smallest fit, whose faces needn't be those that would grow. The learned potential PET-MAD, with D3's dispersion, relaxed 32 placings and chose the endings and how the two lie. r²SCAN+rVV10 in our DFT code then relaxed the stack to 0.01 eV/Å, within any symmetry that it nearly had, and with the electrode's last 3 Å held where that potential left it. The DFT runs have no spin. It wasn't searched for unstable modes, and nothing tests whether the two would react.", "film": {"bulk_lattice_lengths_A": [3.564, 3.564, 5.152], "atoms": 108, "thickness_between_outer_atoms_A": 23.0, "plane_at_the_interface_before_relaxing": "4 O"}, "electrode": {"bulk_lattice_lengths_A": [5.109, 3.329, 5.567], "atoms": 60, "thickness_between_outer_atoms_A": 12.8, "plane_at_the_interface_before_relaxing": "3 Si", "strain_in_the_plane": "+1.0% and −1.3%"}, "shortest_distance_across": "1.69 Å, from the electrode's Si to the film's O"}, "warnings": ["Some of these results are doubtful; see the notes after them."], "definitions": "The permittivity is along the film's normal. For a film of thickness t, 1/C per area is t/(ε ε₀) plus this one interface's inverse capacitance, and a capacitor's other interface adds its own. t counts from where the film would begin if all its atoms had the density of its middle, and each Å by which that plane is moved into the film adds 11.29/ε m²/F. A negative value only means that the film acts thinner than t. The added oxide thickness is the same quantity in Å of SiO₂. The electrode's imperfect screening is included. A small part of that, the Fermi level's rise within its bands, was worked out from its levels outside the program. Here t counts from 0.96 Å above the electrode's highest atom. Our DFT code's own output counts t from the input's dielectric_boundary, midway between the two sides, and lacks that small part, so it prints another value.", "with_relaxed_ions": {"method": "r²SCAN+rVV10, on 5×3 k-points with 0.15 eV of Gaussian smearing. A charged sheet over the film draws in 3×10¹² electrons per cm², and the values come from a straight line through the potential's change in the film. The ions relax in its field, at 0 K, with the film free along its normal and in shear but clamped in its plane. Constant forces cancel those that the first relaxation left.", "program": "Our DFT code (PAW, 500 eV)", "known_error": "The permittivity was a median of 4% from measurements at room temperature, on 39 crystals, but four of the five measured above 30 came out 18 to 110% too high. The inverse capacitance failed its check, and in trials on about 40 stacks a thicker film, a tighter relaxation or an electrode's finer k-mesh moved it by up to 0.8 m²/F, but for one that then fell into another structure.", "errors_from_the_lines_bend_and_any_leak_alone": {"permittivity": 0.07, "inverse_capacitance_m2_per_F": 0.03}, "static_permittivity": 18.5, "inverse_interface_capacitance_m2_per_F": -0.7, "added_oxide_thickness_A": -0.2}, "with_frozen_ions": {"method": "r²SCAN+rVV10, on 5×3 k-points with 0.15 eV of Gaussian smearing. A charged sheet over the film draws in 3×10¹² electrons per cm², and the values come from a straight line through the potential's change in the film. The ions are frozen.", "program": "Our DFT code (PAW, 500 eV)", "known_error": "The permittivity was 5% too high on average, against 36 measured crystals. This inverse capacitance wasn't compared with measurements. A k-mesh twice as fine moved it by up to 0.3 m²/F on ten electrodes. VASP repeated it within 0.5 on five of the six stacks that had a value in both codes.", "errors_from_the_lines_bend_and_any_leak_alone": {"permittivity": 0.02, "inverse_capacitance_m2_per_F": 0.1}, "electronic_permittivity": 4.61, "inverse_interface_capacitance_m2_per_F": 1.2, "added_oxide_thickness_A": 0.4}, "bulk_crystal": {"method": "The dielectric response of the film's bulk crystal in r²SCAN+rVV10, along the film's normal, at 0 K and in a fixed cell", "program": "our DFT code", "known_error": "Against measurements, the electronic value was 5% too high on average (41 crystals). The static one was a median of 5% off (43), but up to 60% too high where a mode is soft, and over three times too high in rutile.", "warnings": ["Some of these results are doubtful; see the notes after them."], "pressure_at_this_lattice_GPa": 1.3, "static_permittivity": 16.9, "electronic_permittivity": 4.48, "notes_on_the_results": {"warnings": ["The static dielectric tensor may be off by 0.2% because a polar mode is soft. Rerun with .accuracy('high') and without any SCF tolerance, then compare the two tensors."]}}, "structure": {"about": "As relaxed above. The first 108 atoms are the film's.", "cell_in_the_plane_A": [[3.564, 3.564], [-7.128, 7.128]], "symbols": "O Hf O O Hf O O Hf O O Hf O O Hf O O Hf O O Hf O O Hf O O Hf O O Hf O O Hf O O Hf O O Hf O O Hf O O Hf O O Hf O O Hf O O Hf O O Hf O O Hf O O Hf O O Hf O O Hf O O Hf O O Hf O O Hf O O Hf O O Hf O O Hf O O Hf O O Hf O O Hf O O Hf O O Hf O O Hf O O Hf O Si Ni Ni Si Si Ni Ni Si Si Ni Ni Si Si Ni Ni Si Si Ni Ni Si Si Ni Ni Si Si Ni Ni Si Si Ni Ni Si Si Ni Ni Si Si Ni Ni Si Si Ni Ni Si Si Ni Ni Si Si Ni Ni Si Si Ni Ni Si Si Ni Ni Si", "positions_A": "-1.89 3.55 42.86; -1.78 5.32 41.94; -3.64 5.65 41.25; -1.89 3.95 40.14; -0.05 7.02 39.23; -4.12 5.39 38.63; -2.37 3.62 37.47; -1.73 5.33 36.59; -3.70 5.88 36.03; -1.93 4.11 34.83; -3.63 3.43 33.97; -4.20 5.41 33.43; -2.43 3.63 32.21; -1.73 5.33 31.35; -3.71 5.91 30.82; -1.93 4.12 29.60; -3.63 3.42 28.73; -4.18 5.41 28.20; -2.42 3.62 26.98; -1.75 5.32 26.10; -3.70 5.92 25.54; -1.93 4.07 24.39; -0.06 6.96 23.51; -3.86 5.51 22.76; -2.40 3.51 21.80; -2.11 5.35 21.20; -3.75 5.28 20.13; -1.73 7.03 43.05; -1.79 8.78 42.12; -3.47 8.88 41.02; -1.69 7.13 40.46; -3.51 7.09 39.54; -3.67 8.72 38.25; -1.91 6.93 37.91; -5.40 5.20 36.91; -3.44 8.96 35.57; -1.65 7.19 35.32; -3.51 7.10 34.30; -3.70 8.70 32.93; -1.93 6.91 32.72; -5.41 5.21 31.68; -3.44 8.97 30.32; -1.65 7.19 30.11; -3.50 7.12 29.07; -3.70 8.71 27.73; -1.92 6.92 27.48; -5.39 5.23 26.46; -3.46 8.99 25.18; -1.63 7.25 24.86; -3.47 7.24 23.83; -3.44 8.90 22.66; -1.83 7.09 22.22; -5.45 5.47 21.24; -3.39 8.22 20.09; -5.45 7.11 42.86; 1.79 1.75 41.94; -0.07 2.08 41.25; -5.45 7.51 40.14; 3.52 3.45 39.23; -0.56 1.82 38.63; -5.93 7.18 37.47; 1.83 1.76 36.59; -0.14 2.31 36.03; -5.49 7.67 34.83; -0.06 -0.14 33.97; -0.64 1.84 33.42; -5.99 7.19 32.22; 1.84 1.76 31.35; -0.15 2.33 30.81; -5.49 7.68 29.60; -0.06 -0.13 28.74; -0.64 1.85 28.17; -5.96 7.19 27.00; 1.83 1.76 26.13; -0.16 2.23 25.50; -5.47 7.67 24.33; 3.47 3.54 23.51; -0.77 1.81 22.86; -5.87 7.40 21.66; 1.37 1.74 20.26; -0.50 2.39 20.16; 1.84 3.47 43.05; 1.78 5.21 42.12; 0.09 5.32 41.02; 1.88 3.56 40.46; 0.05 3.52 39.53; -0.11 5.15 38.25; 1.65 3.36 37.90; 1.73 5.20 36.91; 0.12 5.40 35.57; 1.91 3.62 35.32; 0.05 3.54 34.29; -0.14 5.13 32.93; 1.64 3.35 32.72; 1.71 5.21 31.68; 0.13 5.40 30.30; 1.90 3.62 30.10; 0.04 3.54 29.06; -0.15 5.13 27.69; 1.63 3.35 27.47; 1.69 5.20 26.43; 0.10 5.39 25.08; 1.85 3.59 24.82; 0.02 3.47 23.76; -0.22 5.11 22.55; 1.51 3.24 22.09; 1.48 5.11 21.18; -0.41 5.53 20.06; 0.47 2.02 6.00; -4.44 9.00 6.39; -6.19 7.25 7.05; 2.23 3.79 7.51; -5.00 8.44 8.56; -0.17 1.39 9.11; 1.62 3.18 9.78; -3.21 10.23 10.34; 0.44 2.00 11.31; -4.38 9.05 11.87; -6.16 7.26 12.55; 2.21 3.77 13.12; -5.00 8.44 14.07; -0.19 1.39 14.64; 1.59 3.16 15.27; -3.21 10.22 15.87; 0.37 1.91 16.86; -4.58 9.17 17.34; -6.13 7.15 18.07; 2.45 3.80 18.77; -1.91 4.40 6.00; 0.31 4.25 6.39; -1.44 2.50 7.05; -0.15 6.17 7.51; -0.25 3.69 8.56; -2.55 3.76 9.10; -0.76 5.56 9.77; 1.54 5.48 10.35; -1.93 4.38 11.29; 0.36 4.32 11.87; -1.42 2.53 12.56; -0.14 6.16 13.18; -0.25 3.70 14.08; -2.55 3.78 14.75; -0.74 5.52 15.37; 1.56 5.47 15.96; -1.85 4.42 17.07; 0.55 4.13 17.39; -1.42 2.47 18.17; -0.18 6.01 18.46; -4.29 6.77 6.00; -2.06 6.62 6.39; -3.82 4.87 7.05; -2.52 8.54 7.51; -2.62 6.06 8.56; -4.92 6.14 9.11; -3.13 7.93 9.78; -0.82 7.85 10.36; -4.30 6.75 11.30; -1.99 6.67 11.89; -3.77 4.89 12.57; -2.53 8.52 13.13; -2.58 6.07 14.11; -4.88 6.11 14.65; -3.16 7.94 15.31; -0.84 7.86 15.97; -4.28 6.80 16.90; -2.05 6.66 17.38; -3.96 4.90 18.15; -2.86 8.45 18.50"}, "notes_on_the_results": {"warnings": ["In the film's middle, bonds have changed by 0.32 Å rms and the spacing by +1.6%. So it is no longer quite the named crystal."]}, "run_times": ["structure search with the learned potential PET-MAD and D3 (168 atoms): 451 s on 16 vCPUs (AMD EPYC).", "r²SCAN+rVV10 relaxation of the stack in our DFT code (168 atoms): 2,043 s on 32 vCPUs (AMD EPYC).", "r²SCAN+rVV10 gating of the stack with frozen ions in our DFT code (168 atoms): 829 s on 32 vCPUs (AMD EPYC).", "r²SCAN+rVV10 gating of the stack with relaxed ions in our DFT code (168 atoms): 6,918 s on 60 vCPUs (Intel Xeon).", "r²SCAN+rVV10 dielectric response of the bulk crystal in our DFT code (6 atoms): 34 s on 16 vCPUs (AMD EPYC)."]}